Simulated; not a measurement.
{"formula": "C14H19BF2O3", "space_group": "P-1", "property": "band gap", "method": {"name": "HSE06, without phonons or spin–orbit coupling, but for the values that name the coupling", "program": "dft", "known_error": "In our tests on crystals of molecules or rare-gas atoms, HSE06's gap was 2 to 4.6 eV narrower than our G₀W₀'s and 3.8 narrower than one measured band gap, though 0.3 above one edge of absorption."}, "notes": ["HSE06's band edges were sought on its k-mesh, at points where the ground state's bands lie at or near their edges, and where its own levels pointed to a narrower gap. So a place that symmetry doesn't fix is usually taken from those bands, and is only rough.", "Coordinates of k are in the reciprocal axes of the conventional cell."], "structure": {"cell": {"a": 7.007, "b": 7.671, "c": 11.767, "alpha": 90.1, "beta": 84.04, "gamma": 84.01}, "sites": [["C", "2i", 0.0233, 0.3632, 0.2203], ["C", "2i", 0.0264, 0.7575, 0.5797], ["C", "2i", 0.0439, 0.5948, 0.6555], ["C", "2i", 0.0565, 0.7575, 0.8425], ["C", "2i", 0.1504, 0.4671, 0.1576], ["C", "2i", 0.1876, 0.9692, 0.699], ["C", "2i", 0.1895, 0.875, 0.5843], ["C", "2i", 0.23, 0.8449, 0.798], ["C", "2i", 0.2491, 0.4991, 0.6386], ["C", "2i", 0.3198, 0.7209, 0.1387], ["C", "2i", 0.3815, 0.8494, 0.2201], ["C", "2i", 0.3842, 0.7653, 0.5567], ["C", "2i", 0.4046, 0.7082, 0.7643], ["C", "2i", 0.4062, 0.6223, 0.6463], ["H", "2i", 0.0544, 0.4943, 0.3723], ["H", "2i", 0.0275, 0.7137, 0.4908], ["H", "2i", 0.1141, 0.1677, 0.3968], ["H", "2i", 0.0515, 0.0512, 0.7213], ["H", "2i", 0.173, 0.9754, 0.5191], ["H", "2i", 0.2575, 0.9281, 0.265], ["H", "2i", 0.2611, 0.3944, 0.7011], ["H", "2i", 0.2308, 0.7838, 0.0766], ["H", "2i", 0.2709, 0.4374, 0.5534], ["H", "2i", 0.2629, 0.9233, 0.8697], ["H", "2i", 0.2997, 0.0586, 0.6908], ["H", "2i", 0.4124, 0.6087, 0.8308], ["H", "2i", 0.3923, 0.7058, 0.4715], ["H", "2i", 0.4657, 0.7817, 0.2827], ["H", "2i", 0.4703, 0.9365, 0.1709], ["H", "2i", 0.4423, 0.6413, 0.0936], ["H", "2i", 0.4531, 0.455, 0.372], ["H", "2i", 0.4654, 0.2239, 0.2357], ["H", "2i", 0.5018, 0.8495, 0.5558], ["B", "2i", 0.1898, 0.2622, 0.0005], ["O", "2i", -0.0073, 0.7977, 0.9487], ["O", "2i", 0.2019, 0.6047, 0.2073], ["O", "2i", 0.2131, 0.4375, 0.0516], ["F", "2i", 0.1826, 0.283, 0.885], ["F", "2i", 0.3432, 0.145, 0.0246]], "relaxed_in": "r²SCAN+rVV10", "starting_structure": "a measured one from the Crystallography Open Database"}, "values": {"band_gap_eV": 4.47, "gap_type": "direct", "valence_top_at": "near k = (0, 0.3, 0.2)", "conduction_bottom_at": "near k = (0, 0.3, 0.2)", "least_direct_gap_eV": 4.47, "band_gap_with_spin_orbit_eV": 4.47}, "ground_state": {"method": "r²SCAN+rVV10", "program": "dft", "energy_above_hull_meV_per_atom": 107, "band_gap_eV": 3.59, "magnetic_order": "none"}, "notes_on_the_results": {"notes": ["The conduction bands are as low at the zone-boundary point k = (0, 0, 0.5), to within 0.01 eV.", "Spin–orbit coupling doesn't change the gap in r²SCAN on this structure, and so is taken not to change HSE06's.", "The remaining notes are on the crystal's structure and ground state.", "Its volume ends 8% smaller than in the measured structure from which it began. The calculation leaves out thermal and zero-point expansion."]}, "run_times": {"this_property": ["HSE06 single point with band energies (78 atoms, 12 k-points, bands at 8 k-points): 31 s on 32 vCPUs (AMD EPYC).", "r²SCAN single point, 2 runs (78 atoms): 11 s (18 k-points) and 14 s (72 k-points) on 16 vCPUs.", "r²SCAN single point with band energies, 2 runs (78 atoms, 18 k-points): 24 s (bands at 61 k-points) and 37 s (bands at 95 k-points) on 16 vCPUs (AMD EPYC).", "r²SCAN+SOC single point with band energies (78 atoms, 18 k-points, with a search for the band edges over many further k-points): 48 s on 16 vCPUs (Intel Xeon).", "Together these used 52 vCPU-minutes.", "Of these, the runs added for a study of the band edges with spin–orbit coupling (methods run: r²SCAN, r²SCAN+SOC) used 36 vCPU-minutes.", "A calculation may also rest on runs that weren't added for it."]}}